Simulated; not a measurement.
{"formula": "BaSrSnSe4", "space_group": "Ama2", "property": "orbital make-up of the electronic states", "method": {"name": "r²SCAN+rVV10, with Löwdin's projections of the states", "program": "our DFT code", "known_error": "In our tests on 61 crystals, our DFT code and VASP agreed within 0.05 eV on a centre and 1 point on a share nine times in ten, but another choice of orbitals often changes a share by 10 to 60% of itself, and typically moves a centre by 0.1 eV, or by 0.3 for an early metal's d and 0.7 for a metal's p."}, "notes": ["Our DFT code projects the states on free atoms' orbitals, made orthogonal by Löwdin's method, and our own script averages over energy, so counts and shares are approximate.", "A shell's centre is the mean energy of the middle 80% of its filled states, over all its element's atoms, and its marks are the means around their 10% and 90% points. Its count includes its share of the bonds, so a formally empty shell has one too.", "Energies are from the valence-band top, and states are counted down to −17 eV. A shell may have gaps between its marks, so its centre is a mean and needn't be a level. Weight in a distant band can pull a mark far out, and the centre too.", "The shares of the highest filled and the lowest empty state are means over any states that are degenerate with them. Those within 0.3 eV can differ, since a flatter band nearby can outweigh that state.", "The rest of the states lies in shells that aren't named, such as most elements' outer s, or in no orbital, as between the atoms. At the lowest empty state it is so large that the named shells are a poor description. Most metals' empty p shells aren't projected on, so their neighbours' counts and shares take in part of that weight.", "The empty d shells of Ba and Sr are projected on for the shares, and not for the counts.", "The d shells of Ba and Sr are wide enough to take in part of the neighbours' states, so their weight in the filled states can be too high.", "These states are calculated without spin–orbit coupling, which would split Ba 5p, Se 4p and Sn 5p.", "The remaining notes are on the crystal's structure and ground state.", "The gap in r²SCAN+rVV10 is typically 20 to 30% too narrow, by our tests.", "With spin–orbit coupling a gap in r²SCAN+rVV10 is usually too narrow, so it needn't be nearer the real one than the gap without."], "values": {"filled_shells": {"Ba 5p": {"electrons_per_atom": 6.0, "centre_eV": -11.94, "lower_mark_eV": -12.7, "upper_mark_eV": -11.1}, "Sn 5s": {"electrons_per_atom": 1.2, "centre_eV": -7.49, "lower_mark_eV": -12.8, "upper_mark_eV": -5.8}, "Sn 5p": {"electrons_per_atom": 2.1, "centre_eV": null, "lower_mark_eV": null, "upper_mark_eV": -1.8}, "Se 4p": {"electrons_per_atom": 5.0, "centre_eV": -1.4, "lower_mark_eV": -3.5, "upper_mark_eV": -0.4}}, "shares_within_0.3_eV_of_the_valence_band_top_percent": {"Se 4p": 92, "Ba 5d": 3, "Sr 4d": 2, "Sn 5p": 1, "the rest": 3}, "shares_within_0.3_eV_of_the_conduction_band_bottom_percent": {"Se 4p": 45, "Sn 5s": 30, "Ba 5d": 8, "Sr 4d": 6, "Sn 5p": 1, "the rest": 10}, "shares_of_the_highest_filled_state_percent": {"Se 4p": 96, "Sr 4d": 1, "the rest": 2}, "shares_of_the_lowest_empty_state_percent": {"Se 4p": 31, "Sn 5s": 17, "Ba 5d": 3, "Sr 4d": 3, "the rest": 45}}, "structure": {"cell": {"a": 10.942, "b": 10.936, "c": 7.542}, "sites": [["Ba", "4a", 0, 0, 0], ["Sr", "4b", 0.25, 0.1944, 0.4575], ["Sn", "4b", 0.25, 0.2788, 0.9792], ["Se", "4b", 0.25, 0.0758, 0.8113], ["Se", "4b", 0.25, 0.4396, 0.7395], ["Se", "8c", 0.0605, 0.2785, 0.1739]], "relaxed_in": "r²SCAN+rVV10", "starting_structure": "a calculated one, made by putting other elements into a structure from the Materials Project or the Crystallography Open Database and relaxing it with the learned potential PET-OMat"}, "ground_state": {"method": "r²SCAN+rVV10", "program": "our DFT code", "energy_above_hull_meV_per_atom": 20, "magnetic_order": "none"}, "notes_on_the_results": {"notes": ["Part of Sn 5p lies far down, among the s bands, which pull its lower mark down to −11.9 eV, and can pull its centre too, which comes out at −4.63 eV, so neither is given as a value.", "The highest energy at which Ba 5p holds most of the states is −11.98 eV, with no empty range between that and the next filled states."]}, "run_times": {"this_property": ["Our DFT code, r²SCAN+rVV10 single point with density of states, 2 runs (14 atoms, 48 k-points, 405-point k-mesh for the density of states): 61 to 74 s each on 16 vCPUs (AMD EPYC).", "Of these, the runs added for the analysis of the shells (methods run: r²SCAN+rVV10) used 16 vCPU-minutes.", "Of these, the runs added for the analysis of the band edges (methods run: r²SCAN+rVV10) used 20 vCPU-minutes.", "A calculation may also rest on runs that weren't added for it."]}}